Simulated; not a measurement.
{"formula": "PuI3", "space_group": "Cmcm", "property": "band gap", "method": {"name": "HSE06, without phonons or spin–orbit coupling", "program": "dft", "known_error": "We have no test on such magnets, and in our tests on four magnetic dioxides of actinides HSE06 missed the measured gap by 0.3 eV on average."}, "notes": ["Spin–orbit coupling, which is left out, splits a partly filled f shell, and may change this gap markedly.", "Coordinates of k are in the reciprocal axes of the conventional cell.", "The remaining notes are on the crystal's structure and ground state.", "A partly filled 5f shell has several states in r²SCAN, and a calculation can end in one that is up to 0.1 eV per atom above the lowest, with another gap and another ranking of the magnetic orders.", "r²SCAN puts the filled 5f levels of plutonium too high and the empty ones too low, so the real gap may be much wider than r²SCAN's, as it was by 1.5 to 2 eV in our tests of three dioxides.", "r²SCAN+rVV10 can choose the wrong magnetic order, or give one to a crystal that really has none."], "caution": "The crystal's structure or ground state is in some doubt; see the notes after the results.", "structure": {"cell": {"a": 4.278, "b": 14.075, "c": 9.952}, "sites": [["Pu", "4c", 0, 0.2403, 0.25], ["I", "4c", 0, 0.5793, 0.25], ["I", "8f", 0, 0.1463, 0.567]], "relaxed_in": "r²SCAN+rVV10", "starting_structure": "a calculated one from the Materials Project"}, "values": {"band_gap_eV": 1.99, "gap_type": "direct", "valence_top_at": "Γ", "conduction_bottom_at": "Γ", "least_direct_gap_eV": 1.99, "band_gap_with_spin_orbit_eV": null}, "ground_state": {"method": "r²SCAN+rVV10", "program": "dft", "energy_above_hull_meV_per_atom": 0, "band_gap_eV": 0.53, "band_gap_with_spin_orbit_eV": 0.47, "magnetic_order": "ferromagnetic", "kind_of_order_is_decided_in_this_method": false}, "notes_on_the_results": {"notes": ["Both edges belong to the majority spin.", "The conduction bands are as low at the zone-boundary point k = (0, 1, 0), to within 0.01 eV.", "HSE06 with spin–orbit coupling isn't set up here for magnets. The change that the coupling makes in r²SCAN+rVV10 would leave a gap of 1.93 eV, but what it does to this partly filled shell there needn't hold in HSE06.", "The remaining notes are on the crystal's structure and ground state.", "The ground state's moments on plutonium are the spins alone, without the orbital moments that spin–orbit coupling brings. The real moments on plutonium, and their order, may be quite different, or they may vanish.", "The magnetic order is undecided, since an order that lay near or below parallel spins in rougher runs has no final run on this structure.", "A distortion to a lower symmetry strains the crystal by up to 0.5% and shifts atoms by up to 0.02 Å, which is averaged out in the structure that is given."]}, "run_times": {"this_property": ["HSE06 single point with band energies, 2 runs (8 atoms, 30 k-points, bands at 5 k-points, spin-polarised): 5.1 to 7.7 min each on 16 vCPUs (AMD EPYC).", "PBEsol+U single point, 2 runs (8 atoms, 12 k-points, spin-polarised): 10 to 16 s each on 4 vCPUs (AMD EPYC).", "PBEsol+U search for the lowest filling of the orbitals (8 atoms, 12 k-points, spin-polarised, light settings): 3.1 min on 4 vCPUs (AMD EPYC).", "Together these used 3.6 vCPU-hours."]}}